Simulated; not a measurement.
{"formula": "Zr2IrAs", "space_group": "P2_1/m", "property": "orbital make-up of the electronic states", "method": {"name": "r²SCAN, with Löwdin's projections of the states", "program": "our DFT code", "known_error": "In our tests on 61 crystals, our DFT code and VASP agreed within 0.05 eV on a centre and 1 point on a share nine times in ten, but another choice of orbitals often changes a share by 10 to 60% of itself, and typically moves a centre by 0.1 eV, or by 0.3 for an early metal's d and 0.7 for a metal's p."}, "notes": ["Our DFT code projects the states on free atoms' orbitals, made orthogonal by Löwdin's method, and our own script averages over energy, so counts and shares are approximate.", "A shell's centre is the mean energy of the middle 80% of its filled states, over all its element's atoms, and its marks are the means around their 10% and 90% points. Its count includes its share of the bonds, so a formally empty shell has one too.", "Energies are from the Fermi level, and states are counted down to −12 eV, or −17 for Zr 4d, As 4s and As 4p. A shell may have gaps between its marks, so its centre is a mean and needn't be a level. Weight in a distant band can pull a mark far out, and the centre too.", "Densities of states are of both spins, and are converged to about 5%, except beside narrow peaks and in dips. Those at the Fermi level are averaged over about 0.1 eV, so beside a steep edge they take in its tail.", "The rest of the states lies in shells that aren't named, such as most elements' outer s, or in no orbital, as between the atoms. Most metals' empty p shells aren't projected on, so their neighbours' counts and shares take in part of that weight.", "These states are calculated without spin–orbit coupling, which would split Ir 5d."], "structure": {"cell": {"a": 5.413, "b": 3.895, "c": 7.704, "beta": 109.44}, "sites": [["Zr", "2e", 0.1934, 0.25, 0.4164], ["Zr", "2e", 0.7344, 0.25, 0.939], ["Ir", "2e", 0.1242, 0.25, 0.7938], ["As", "2e", 0.617, 0.25, 0.2968]], "relaxed_in": "r²SCAN", "starting_structure": "a calculated one from the Alexandria database"}, "values": {"filled_shells": {"Zr 4d": {"electrons_per_atom": 3.0, "centre_eV": -2.52, "lower_mark_eV": -5.7, "upper_mark_eV": -0.3}, "Ir 5d": {"electrons_per_atom": 7.9, "centre_eV": -3.23, "lower_mark_eV": -4.8, "upper_mark_eV": -1.6}, "As 4s": {"electrons_per_atom": 1.6, "centre_eV": -12.04, "lower_mark_eV": -12.4, "upper_mark_eV": -7.7}, "As 4p": {"electrons_per_atom": 3.8, "centre_eV": -4.08, "lower_mark_eV": -6.1, "upper_mark_eV": -1.2}}, "states_at_the_fermi_level_per_eV_per_atom": 0.57, "mean_states_per_eV_per_atom_in_ranges_from_the_fermi_level": {"−1.5 to 0 eV": 0.6, "−0.3 to 0 eV": 0.73, "0 to 0.3 eV": 0.51, "0 to 1.5 eV": 0.54}, "shares_at_the_fermi_level_percent": {"Zr 4d": 68, "Ir 5d": 13, "As 4p": 5, "As 4s": 1, "the rest": 13}, "states_at_the_fermi_level_per_eV_per_atom_of_its_element": {"Zr 4d": 0.78, "Ir 5d": 0.3, "As 4s": 0.013, "As 4p": 0.12}}, "ground_state": {"method": "r²SCAN", "program": "our DFT code", "energy_above_hull_meV_per_atom": 55, "magnetic_order": "none"}, "notes_on_the_results": {"notes": ["Within 1.5 eV of the Fermi level the density of states, per eV and atom and averaged over about 0.1 eV, is highest (1.01) at +1.25 eV. Within 1.5 eV of the Fermi level it is lowest (0.27) at +0.90 eV."]}, "run_times": {"this_property": ["Our DFT code, r²SCAN single point with density of states (8 atoms, 315 k-points, 1,989-point k-mesh for the density of states): 29 s on 16 vCPUs (AMD EPYC)."]}}